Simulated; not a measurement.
{"formula": "HfTe2", "space_group": "P-3m1", "property": "relaxed structure and ground state", "method": {"name": "LDA", "program": "dft", "in_general": "The crystal is relaxed with density functional theory in a plane-wave PAW code, using LDA, the local density approximation, with spin. DFT starts from a learned potential's guess (PET-MAD or PET-OMat) where that lies near the starting structure, and from the starting structure too where the guess goes far. A few collinear magnetic orders are tried wherever a moment survives, and the relaxation keeps the starting symmetry unless such an order lowers it. All this is at 0 K, for perfectly ordered crystals, without zero-point energy, spin–orbit coupling, a Hubbard U or long-range dispersion forces.", "caveats": ["Its PAW files were made for PBE, and in tests two programs' LDA formation energies typically differed by 0.01 eV per atom, and by 0.02 in oxides."]}, "values": {"volume_Å3_per_atom": 27.66, "density_g_per_cm3": 8.68, "formation_energy_eV_per_atom": -0.813, "band_gap_eV": 0.0, "magnetic_order": "none"}, "structure": {"cell": {"a": 3.836, "c": 6.51}, "sites": [["Hf", "1a", 0, 0, 0], ["Te", "2d", "1/3", "2/3", 0.2723]], "relaxed_in": "LDA", "starting_structure": "a calculated one from the Materials Project", "before_relaxation": {"space_group": "P-3m1", "cell": {"a": 3.992, "c": 7.032}, "sites": [["Hf", "1a", 0, 0, 0], ["Te", "2d", "1/3", "2/3", 0.2473]]}}, "notes_on_the_results": {"notes": ["Relaxed HfTe₂: space group P-3m1, 3 atoms in the primitive cell, 27.66 Å³ per atom, 8.68 g/cm³", "Neighbours: Hf has 6 Te at 2.84 Å [HfTe₆ octahedron, angles 85 to 95°]. Te has 3 Hf at 2.84 Å. The shortest Hf–Hf distance is 3.84 Å.", "The strongest bonds, judged by their lengths, form layers, and the shortest contact between those is Te–Te at 3.70 Å.", "Formation energy: −0.813 eV per atom, from hcp Hf (space group P6_3/mmc) and trigonal Te (space group P3_121).", "Magnetism: no moments. No lower state came from starting with parallel spins.", "Band gap (LDA): none, so it is a metal. The density of states at the Fermi level, averaged over about 0.1 eV, is 0.33 per eV per atom."]}, "run_times": {"this_calculation": ["LDA single point, 4 runs (3 atoms): from 4 s (450 k-points, light settings) to 6 s (144 k-points, spin-polarised) on 4 vCPUs (AMD EPYC), summing to 19 s.", "LDA relaxation, 2 runs (3 atoms): 6 s (576 k-points, 5 steps) and 9 s (450 k-points, 7 steps) on 4 vCPUs (AMD EPYC).", "LDA relaxation (3 atoms, 2,890 k-points, 5 steps): 11 s on 16 vCPUs (AMD EPYC).", "LDA single point with band energies (3 atoms, 600 k-points, bands at 320 k-points): 6 s on 4 vCPUs (AMD EPYC).", "Together these used 5.6 vCPU-minutes."]}}